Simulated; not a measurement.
{"formula": "Rb3WF6", "space_group": "P4/mnc", "property": "magnetic ordering temperature, exchange couplings and magnons", "method": {"name": "r²SCAN+U (U = 3 eV on W) fit to collinear orders' energies, with a classical Monte Carlo", "program": "The DFT code and UppASD 6.0.2", "known_error": "On oxides and fluorides with a U it was mostly too low, and came within a quarter of the measured ordering temperature for 7 of 9 in our first test but only 1 of 11 in a second, where it gave 0.1 to 2 times the measured one, and it was far too high for a ferromagnetic iodide."}, "notes": ["These values belong to the calculated collinear order, which may well not be the real one, and another order would have others.", "The couplings are from the energies of collinear orders, with the relaxed crystal held. 10 runs were made, in cells of up to 40 atoms. The k-meshes have 12 to 36 points.", "The values leave out spin–orbit coupling.", "The remaining notes are on the crystal's structure and ground state.", "The gap in r²SCAN+U may be too narrow, but a U on Mo or W can also open a gap in a crystal that is really a metal.", "The magnetic orders were compared without spin–orbit coupling, which is strong on W, and can change which is lowest.", "r²SCAN+U can choose the wrong magnetic order, or give one to a crystal that really has none."], "caution": "Some of these results are doubtful; see the notes after them.", "structure": {"cell": {"a": 6.433, "c": 9.494}, "sites": [["Rb", "2a", 0, 0, 0], ["Rb", "4d", 0, 0.5, 0.25], ["W", "2b", 0, 0, 0.5], ["F", "4e", 0, 0, 0.2805], ["F", "8h", 0.2076, 0.3629, 0]], "relaxed_in": "r²SCAN+U (U = 3 eV on W)", "starting_structure": "a calculated one from the Alexandria database"}, "values": {"curie_temperature_K": null}, "ground_state": {"method": "r²SCAN+U", "program": "dft", "energy_above_hull_meV_per_atom": 13, "magnetic_order": "ferromagnetic", "kind_of_order_is_decided_in_this_method": false}, "notes_on_the_results": {"notes": ["They are fitted to E = −Σ J e·e over pairs of unit vectors, so a positive J favours parallel spins. There are 3 couplings, out to 9.1 Å, which take in those of longer bonds. The fit misses the energies by 0.00 meV per spin, where those energies span 0.06 meV per spin. The spins are W 3.0 μB, by the orders' net moments. One of the orders lies 0.06 meV per spin below the calculated order.", "No coupling reaches 0.01 meV, so its spins are as good as free, and there are no values.", "The remaining notes are on the crystal's structure and ground state.", "The lowest calculated mixture of competing phases rests on the fitted energy of W, with which that metal's compounds are usually off by 0.1 eV for each of its atoms, and seldom by over 0.3. Alloys and other metal-rich compounds of W are left out in r²SCAN+U, and one of them might lower the mixture.", "The magnetic order is undecided, since the lowest states are too close to rank with confidence.", "The gap depends on the order: in r²SCAN+U and on the same k-points, another state, with opposed spins and no net moment, has a gap that is 0.12 eV wider."]}, "run_times": {"this_property": ["r²SCAN+U single point, 2 runs (20 atoms, 36 k-points, spin-polarised): 31 to 33 s each on 4 vCPUs (Intel Xeon).", "r²SCAN+U single point, 8 runs (40 atoms, spin-polarised): from 12 s to 24 s (both of those: 12 k-points) on 16 vCPUs, summing to 2.4 min.", "Together these used 43 vCPU-minutes."]}}